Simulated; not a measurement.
{"formula": "TbTaO4", "space_group": "P2/c", "property": "Bader charges", "method": {"name": "r²SCAN, with Bader's analysis of the density", "program": "our DFT code", "known_error": "In our tests on ten compounds of lanthanides with 4f in the core, our DFT code's charge on the lanthanide was 0.03 to 0.08 e higher than VASP's, and no other element's differed by more."}, "notes": ["Sites are numbered by element in the order of the structure's list, and are given only where an element's atoms differ by 0.05 e or more.", "A Bader charge is not an oxidation state: in a salt it's usually smaller, and in an alloy it also counts how the atoms share the space.", "Our own script averages the atoms' charges, and gives any maximum of the density on a bond between two like atoms of a non-metal or metalloid to those atoms.", "The values leave out spin–orbit coupling.", "The remaining notes are on the crystal's structure and ground state.", "Tb is calculated as trivalent, with its 4f electrons held in the core, so their moment and levels are left out. Its PAW file is pslibrary's, regenerated with an added f projector that was set by agreement with VASP.", "Tb's filled 4f level can really lie above the anions' bands, and narrow the gap greatly.", "The gap in r²SCAN is usually too narrow, unless a real 4f level lies inside it.", "The ground state's values with spin–orbit coupling are our DFT code's without it, plus the changes that VASP finds in r²SCAN, since our DFT code can't add it with our PAW files that hold 4f electrons in the core."], "structure": {"cell": {"a": 5.13, "b": 5.462, "c": 5.323, "beta": 96.57}, "sites": [["Tb", "2e", 0, 0.2352, 0.25], ["Ta", "2f", 0.5, 0.6945, 0.25], ["O", "4g", 0.252, 0.0838, 0.6008], ["O", "4g", 0.2684, 0.4381, 0.9902]], "relaxed_in": "r²SCAN", "starting_structure": "a calculated one from the Materials Project"}, "values": {"mean_charges_e": {"Tb": 2.26, "Ta": 2.97, "O": -1.31}, "charges_of_unlike_sites_e": {"O1": -1.27, "O2": -1.35}, "mean_basin_volumes_Å3": {"Tb": 13.2, "Ta": 9.4, "O": 12.9}}, "ground_state": {"method": "r²SCAN", "program": "our DFT code", "energy_above_hull_meV_per_atom": 0, "magnetic_order_without_4f_moments": "none"}, "run_times": {"this_property": ["Our DFT code, r²SCAN single point with Bader charges (12 atoms, 280 k-points): 27 s on 4 vCPUs (AMD EPYC)."]}}